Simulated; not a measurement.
{"formula": "Sr4Ti3TaO12", "space_group": "Im-3m", "property": "magnetic ground state among collinear orders", "method": {"name": "r²SCAN+U (U = 1.4 eV on Ti)", "program": "dft", "known_error": "On oxides and halides with a U in our tests, it told rightly whether a magnet has a net moment or is an antiferromagnet in 158 of 184, missed measured ordered moments by 0.3 μB on average, and gave an order to 10 of 11 that really have none. Its competing phases and elements may have used any of our builds. Put on one zero, their energies agreed within 0.13 meV per atom in nine of ten, but about one magnetic run in fifty ended in another state."}, "notes": ["The moments are spins alone, and a site's is that within a sphere whose radius is about 0.4 of its atom's shortest bond.", "The values with spin–orbit coupling rest on a further run, with no atom moved and the spins started along c. All the others leave it out.", "The polarisation is averaged over about 0.1 eV."], "caution": "Some of these results are doubtful; see the notes after them.", "structure": {"cell": {"a": 7.894}, "sites": [["Sr", "8c", 0.25, 0.25, 0.25], ["Ti", "6b", 0, 0.5, 0.5], ["Ta", "2a", 0, 0, 0], ["O", "12d", 0.25, 0, 0.5], ["O", "12e", 0.2496, 0, 0]], "relaxed_in": "r²SCAN+U (U = 1.4 eV on Ti)", "starting_structure": "a guess, made by putting other elements into another crystal's structure, and relaxing or resizing it with learned potentials"}, "values": {"magnetic_order": "ferromagnetic", "kind_of_order_is_decided_in_this_method": true, "net_moment_μB_per_formula_unit": 0.96, "magnetisation_T": 0.045, "site_moments_μB": {"Ti": 0.21, "Ta": 0.06}, "spin_polarisation_at_fermi_level_percent": 60, "with_spin_orbit": {"sizes_of_spin_moments_μB": {"Ti": 0.21}, "net_spin_moment_μB_per_formula_unit": 0.95}, "without_it_on_the_same_k_points": {"sizes_of_spin_moments_μB": {"Ti": 0.21}, "net_spin_moment_μB_per_formula_unit": 0.96}, "list_of_orders": [{"order": "parallel spins (0.1 μB on Ti)", "energy_meV_per_magnetic_atom": 0}, {"order": "no moments", "energy_meV_per_magnetic_atom": 11.5}]}, "ground_state": {"method": "r²SCAN+U", "program": "dft", "energy_above_hull_meV_per_atom": 3}, "notes_on_the_results": {"notes": ["By their coarse meshes of k-points, the list's energies can be several meV off.", "The pairs that O bridges at over 140° are Ti–O–Ti at 3.95 Å (180°).", "This is the lowest state found from eight collinear starts. The list's distances and energies, per Ti, are from rougher runs with fewer k-points, on the structure relaxed from parallel spins. With the two compared states relaxed and with the full k-points, the best other state lies 5.4 meV per Ti higher.", "The electrons with a U may settle in several states, and this is the lowest that a search found in this cell.", "The ground state's Fermi level lies about 0.6 eV above a gap of about 2.5 eV, with 1 electron between them for every 20 atoms. It isn't a half-metal: the minority spin has a gap of 3.09 eV, but the Fermi level lies 0.06 eV above it.", "The crystal comes out as a metal with its U, which suits insulators: a U favours moments, and an order of charges or orbitals that would open a gap can be missed."]}}